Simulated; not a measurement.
{"formula": "Ga2O3", "space_group": "C2/m", "property": "point defect", "of": {"defect": "Ti on Ga's site", "site": ["Ga", "4i", 0.3413, 0, 0.1855]}, "method": {"name": "r²SCAN supercell at one k-point, searched from several starting structures in PBEsol, corrected for its size, and set against HSE06's band edges, with the energies of the states that are stable or nearly so from a larger supercell of 160 atoms", "program": "VASP 6.6.1, with our DFT code for the band edges and the permittivity, and pydefect 0.10.1 for the correction", "known_error": "Twenty donors' levels were 0.15 eV from measured ones on average, but the seven deeper than 0.1 eV were 0.4 off and the worst 1.4; formation energies were 0.5 eV off for Schottky and Frenkel pairs, nearly all in halides, and a like calculation of neutral oxygen vacancies was 0.8 eV off; those tests had no larger supercell. This method failed a later check on 3d metals on a host atom's site, though it would have passed without the cases in Ge. It missed 8 of 35 measured levels, and we allowed at most a fifth. With each missed one put at a band edge, it was off by 19% of the gap on average, and a guess of mid-gap by 23%. That leaves out 10 more, which it hadn't been run for. Of the 19 in hosts other than Ge it missed 1, and was off by 10%, against that guess's 24%."}, "notes": ["Where Ti has a partly filled d or f shell, its levels are less sure, since r²SCAN misplaces such a shell.", "Only the nearest neighbours are listed, so longer bonds may be left out. An element's sites are numbered in the order in which the structure lists them. HSE06 often makes so wide a gap too narrow, by a few tenths of an eV or, in the widest, by over 2 eV, so levels may lie further from one edge or both than is given, and one just inside the true gap may be missed. The edges' error also passes into the formation energies of charged states, and of those with a shallow or localised carrier.", "The remaining notes are on the crystal's structure and ground state.", "The gap in r²SCAN is typically 20 to 30% too narrow, by our tests."], "caution": "Some of these results are doubtful; see the notes after them.", "structure": {"cell": {"a": 12.255, "b": 3.039, "c": 5.808, "beta": 103.81}, "sites": [["Ga", "4i", 0.0905, 0, 0.2948], ["Ga", "4i", 0.3413, 0, 0.1855], ["O", "4i", 0.1642, 0, 0.6092], ["O", "4i", 0.1733, 0, 0.0635], ["O", "4i", 0.4963, 0, 0.7562]], "relaxed_in": "r²SCAN", "starting_structure": "a measured one from the Crystallography Open Database"}, "values": {"host_band_gap_eV": 4.18, "stable_charges": [1, 0], "further_charges_may_be_stable": true, "transition_levels": [{"charges": "+1/0", "above_valence_band_eV": null, "below_conduction_band_eV": null}], "formation_energy_with_fermi_level_at_valence_band_top_eV": {"+1": -3.06, "0": null}, "formation_energy_with_fermi_level_in_mid_gap_eV": -0.97, "growth_for_these_energies": {"favours_the_defect": "most", "chemical_potentials_from_elements_at_0_K_eV": {"Ti": -3.26, "Ga": -0.18}, "in_equilibrium_with": ["solid GaO from our own calculations", "solid TiO₂ from the Materials Project"]}, "unpaired_electrons": {"+1": 0, "0": 1}}, "ground_state": {"method": "r²SCAN", "program": "our DFT code", "energy_above_hull_meV_per_atom": 0, "magnetic_order": "none"}, "notes_on_the_results": {"notes": ["Charges from +1 to −1 were calculated, in a supercell of 80 atoms whose images lie 9.5 Å apart. There, at one mean-value k-point, away from Γ, VASP relaxed 24 defect structures with PBEsol, and then, with r²SCAN, the best at each charge that the defect held. A relaxation stops, often at its first step in the second functional, once it is predicted to gain under 4 meV more in the first or 8 meV in the second, and that gain is counted. One that runs out of steps may have up to 50 meV left. The size correction (after Kumagai and Oba) uses a static permittivity of 10.0 to 12.4 by axis. Each of two sites of Ga had its own search through the charges. The numbers here are for the site Ga2, on which the defect costs least in r²SCAN, to within 0.05 eV, at a charge of 0.", "Aligned by the mean electrostatic potential, HSE06's valence-band top lies 0.85 eV below r²SCAN's, and its conduction-band bottom 0.33 eV above r²SCAN's, whose gap is 3.00 eV with the supercell's settings. Unless it is said below, a deep level stays put while those edges move, so its depth changes by that edge's shift.", "With r²SCAN, VASP also relaxed the states that are stable or nearly so in a larger supercell, of 160 atoms whose images lie 12.2 Å apart, and corrected them likewise. That changed their energies by −0.01 eV at +1 and −0.01 eV at 0 with the electron trapped. The results include those changes, while the structures, the relaxation that follows a capture and any other state's energy are the first cell's. Counting from the valence-band top, the first cell alone gave (+1/0) at 3.07 eV. Not all of that is settled.", "It isn't known whether the defect can turn negative.", "At a charge of +1, it has 6 O at 1.89 to 2.10 Å, where Ga had 6 O at 1.94 to 2.08 Å. At a charge of 0 the defect has the localised electron. 89% of its orbital is on one Ti. The Ti's 6 bonds to O, of 1.89 to 2.10 Å, lengthen by between 0.02 and 0.11 Å.", "The following capture's numbers are only for information, and aren't settled, since the energy of one of its two charges isn't. At a charge of 0 the defect can capture a hole from the valence-band top, which frees 3.07 eV. The atoms then move, by 1.3 amu^½ Å in mass-weighted distance, and give 0.85 eV to phonons, so the emission peaks at 2.22 eV. Of that relaxation, 0.35 eV is the correction for the cell's size, mostly for the ions' polarisation beyond it. The motion and its forces are only those within the cell. By the forces that set off that motion, the phonons' mean energy is 75 meV, and so the Huang–Rhys factor is 11. That makes the band 0.60 eV wide at half its height in the cold, and 0.63 eV at 300 K. The two states' parabolas cross 1.4 eV up, which is the classical barrier to capture without light. Any error in HSE06's gap passes into these energies.", "The levels on the other site are only for information, and are from r²SCAN's energies in the first supercell, counted from HSE06's valence-band top. On Ga1 it costs 0.26 eV more in mid-gap, and has (+1/0) at 3.46 eV.", "At a charge of 0 the electron settles deeply on Ti, whose empty d levels r²SCAN may put far too low, so that charge's energy and levels aren't settled.", "These numbers aren't settled, and are only for information. With the Fermi level at the valence-band top, the formation energy came out at 0.01 eV at a charge of 0. A localised carrier's energy is from an orbital of the distorted cell without it, and moves with its band edge from r²SCAN to HSE06. Counted from the valence-band top, the runs put the level (+1/0) at 3.07 eV.", "O₂ is taken as no richer than at 1000 K and 1 bar, and all else is at 0 K. With the Fermi level less than 3.06 eV above the valence-band top its energy is below zero, so it would form until it had pushed the Fermi level back."]}, "run_times": {"this_property": ["Our DFT code, r²SCAN single point (10 atoms, 96 k-points): 14 s on 4 vCPUs (Intel Xeon).", "Our DFT code, HSE06 single point with band energies (10 atoms, 72 k-points, bands at 5 k-points): 32 s on 16 vCPUs (Intel Xeon).", "Our DFT code, r²SCAN single point with band energies (10 atoms, 200 k-points, bands at 4 k-points): 5 s on 4 vCPUs (Intel Xeon).", "Our DFT code, r²SCAN DFPT Γ-point phonons, permittivity and Born charges with their ground state (10 atoms, 96 k-points, 96-point k-mesh for the density and further k-points of its own for the field's response): 20 s on 16 vCPUs (Intel Xeon).", "pydefect, finite-size charge corrections, 36 runs: 2 to 4 s each on 4 vCPUs (AMD EPYC), summing to 86 s.", "Its runs, timed or not, include those on the perfect crystal, and any on an element, but not those behind its hull of competing phases."]}}